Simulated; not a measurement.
{"formula": "In4AtBr3", "space_group": "Cmmm", "property": "spin–orbit splittings at the band edges", "method": {"name": "r²SCAN with spin–orbit coupling", "program": "dft", "known_error": "In our tests on 11 semiconductors with no atom heavier than tellurium, r²SCAN's split-off energies were typically 5% under the measured ones (in Carrier and Wei, arXiv:cond-mat/0403409), while its gaps are usually too narrow, and its spin splittings have had only one test against measurement (Sakano et al., arXiv:1205.3005)."}, "notes": ["The bands, and so the gap, were made self-consistent with spin–orbit coupling, with no atom moved.", "The crystal has an inversion, which with time reversal keeps every level twofold, so no band's spins are split.", "The remaining notes are on the crystal's structure and ground state.", "Nearly all the compounds of At from which the hull is built are copies of like elements' compounds, so a missing competing phase is likelier than usual.", "Spin–orbit coupling, left out unless a result names it, is strong in At. In our r²SCAN tests it raised four astatides' formation energies by 0.2 eV per At atom, lowered KAtF₄'s by as much, and narrowed the astatides' gaps by up to 0.9 eV.", "With spin–orbit coupling a gap in r²SCAN+rVV10 is usually too narrow, so it needn't be nearer the real one than the gap without."], "caution": "The crystal's structure or ground state is in some doubt; see the notes after the results.", "structure": {"cell": {"a": 9.301, "b": 13.334, "c": 4.769}, "sites": [["In", "4g", 0.2338, 0, 0], ["In", "4j", 0, 0.2425, 0.5], ["At", "2c", 0.5, 0, 0.5], ["Br", "2d", 0, 0, 0.5], ["Br", "4e", 0.25, 0.25, 0]], "relaxed_in": "r²SCAN+rVV10", "starting_structure": "a guess, made by putting other elements into another crystal's structure, with its cell estimated from like compounds, by learned potentials and a fit to DFT's volumes"}, "values": {"r²SCAN_gap_without_the_coupling_eV": 0.97, "r²SCAN_gap_with_the_coupling_eV": 0.78, "valence_top_at": "Γ", "conduction_bottom_at": "Γ", "valence_spin_splitting_meV": 0, "valence_spin_splitting_coefficient_α_eV_Å": 0, "conduction_spin_splitting_meV": 0, "conduction_spin_splitting_coefficient_α_eV_Å": 0}, "ground_state": {"method": "r²SCAN+rVV10", "program": "dft", "energy_above_hull_meV_per_atom": 79, "magnetic_order": "none"}, "notes_on_the_results": {"notes": ["Without the coupling, neither edge is a threefold level that lies clear of the other bands, so no split-off energy is given.", "The remaining notes are on the crystal's structure and ground state.", "At its size, the gap in r²SCAN+rVV10 is typically 20 to 40% too narrow, by our tests, and can be under half the real one."]}, "run_times": {"this_property": ["r²SCAN single point, 2 runs (8 atoms): 12 s (32 k-points) and 28 s (120 k-points) on 4 vCPUs (Intel Xeon).", "r²SCAN single point with band energies (8 atoms, 80 k-points, bands at 86 k-points): 5 s on 16 vCPUs (Intel Xeon).", "r²SCAN single point with band energies (8 atoms, 80 k-points, bands at 8 k-points): 17 s on 4 vCPUs (Intel Xeon).", "r²SCAN+SOC single point with band energies (8 atoms, 54 k-points, with a search for the band edges over many further k-points): 2.9 min on 16 vCPUs (Intel Xeon).", "Together these used 51 vCPU-minutes."]}}